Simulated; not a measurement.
{"formula": "C7H6ClNO4S", "space_group": "P-1", "property": "effective masses", "method": {"name": "r²SCAN+rVV10 without spin–orbit coupling or phonons, as the bare bands' conductivity masses, averaged over each edge's carriers at 300 K", "program": "The DFT code and BoltzTraP2 26.3.1"}, "notes": ["A carrier's mass is the harmonic mean over directions.", "The distance to the next band is the least at one k-point, among the states within 0.1 eV of the edge.", "A density-of-states mass gives the effective density of states at 300 K, and can lie under the conductivity mass where a band isn't parabolic.", "Values are capped at 50 mₑ. A heavier mass is only rough, and the interpolation's noise can make it far too light.", "Coordinates of k are in the reciprocal axes of the conventional cell.", "The remaining notes are on the crystal's structure and ground state.", "In a crystal of molecules, the gap in r²SCAN+rVV10 was typically 35 to 45% narrower than by G₀W₀ in our tests."], "values": {"electron_mass_mₑ": 8.8, "electron_masses_by_direction_mₑ": {"at 11° from c": 3.7, "at 18° from b": 19, "at 14° from the normal to the bc plane": "over 50"}, "electron_density_of_states_mass_mₑ": 11, "effective_density_of_conduction_states_at_300_K_per_cm3": 8.6e+20, "conduction_bottom_at": "zone-boundary point k = (0.5, 0.5, 0.5)", "distance_to_the_next_conduction_band_eV": 0.1, "hole_mass_mₑ": 12, "hole_masses_by_direction_mₑ": {"at 9° from [1−10]": 6.7, "at 15° from [11−1]": 15, "at 21° from [011]": 25}, "hole_density_of_states_mass_mₑ": 7.6, "effective_density_of_valence_states_at_300_K_per_cm3": 5.3e+20, "valence_top_at": "zone-boundary point k = (0, 0.5, 0)", "distance_to_the_next_valence_band_eV": 0.11}, "structure": {"cell": {"a": 6.814, "b": 8.124, "c": 8.625, "alpha": 89.23, "beta": 80.8, "gamma": 65}, "sites": [["C", "2i", 0.0152, 0.1106, 0.1626], ["C", "2i", 0.0443, 0.4349, 0.2174], ["C", "2i", 0.1274, 0.5955, 0.6982], ["C", "2i", 0.1432, 0.7558, 0.729], ["C", "2i", 0.1852, 0.1423, 0.0783], ["C", "2i", 0.1998, 0.3058, 0.1015], ["C", "2i", 0.3293, 0.8521, 0.4465], ["H", "2i", -0.0048, 1.0168, 0.8562], ["H", "2i", 0.1876, 0.984, 0.4579], ["H", "2i", 0.2461, 0.4934, 0.6102], ["H", "2i", 0.3058, 0.0419, -0.01], ["H", "2i", 0.3031, 0.7488, 0.3851], ["H", "2i", 0.4751, 0.8667, 0.3877], ["O", "2i", 0.047, 0.3169, 0.6142], ["O", "2i", 0.1435, 0.6703, 0.1563], ["O", "2i", 0.3852, 0.9331, 0.7228], ["O", "2i", 0.4371, 0.3922, 0.3765], ["N", "2i", 0.0483, 0.6079, 0.2558], ["S", "2i", 0.3778, 0.7847, 0.6369], ["Cl", "2i", 0.4136, 0.3325, 0.9878]], "relaxed_in": "r²SCAN+rVV10", "starting_structure": "a measured one from the Crystallography Open Database"}, "ground_state": {"method": "r²SCAN+rVV10", "program": "dft", "energy_above_hull_meV_per_atom": 441, "magnetic_order": "none"}, "notes_on_the_results": {"notes": ["Electrons, whose edge lies at the zone-boundary point k = (0.5, 0.5, 0.5): 3.70 mₑ at 11° from c, 18.6 at 18° from b and 56 at 14° from the normal to the bc plane, with a harmonic mean of 8.77. Their density-of-states mass, with all bands and valleys, is 10.5 mₑ. At the edge's own wavevector, the next band lies 0.36 eV higher. Among the states within 0.1 eV of the edge, that vertical distance falls to about 0.10 eV.", "The remaining notes are on the crystal's structure and ground state.", "Its volume ends 6% smaller than in the measured structure from which it began. The calculation leaves out thermal and zero-point expansion."], "on_the_method": {"known_error": "We have no test on crystals of molecules or on bands as narrow as its electrons' and holes', whose masses depend strongly on the functional, and whose real carriers often hop as small polarons."}}, "run_times": {"this_property": ["r²SCAN+rVV10 single point with band energies, 5 runs (40 atoms, 24 k-points): from 14 s (bands at 71 k-points) to 35 s (bands at 320 k-points) on 16 vCPUs (AMD EPYC), summing to 2.0 min.", "BoltzTraP2, band interpolation and Boltzmann transport (40 atoms, 6 bands, 503 irreducible k-points): 4 s on 4 vCPUs (AMD EPYC).", "Together these used 33 vCPU-minutes."]}}